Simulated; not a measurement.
{"formula": "Sr3CdIrO6", "space_group": "R-3c", "property": "Mössbauer parameters", "of": {"nucleus": "193Ir"}, "method": {"name": "r²SCAN", "program": "dft", "known_error": "These runs use the DFT code's usual PAW data, as the ground state did."}, "notes": ["The hyperfine field rests on the calculated magnetic order, leaves out its orbital and dipolar parts, which can be as large, and isn't given as a value. It has hardly been tested at this nucleus, and may be several times off.", "Spin–orbit coupling is left out, which can move the gradients at and beside Ir. In our tests it moved some heavy elements' by next to nothing, and Bi's in Bi₂Se₃ by over half.", "The gradients are those of the magnetic state, whose order, uneven filling of the orbitals or slight distortion can give a site a gradient or an asymmetry that the structure's symmetry forbids.", "The gradient at Ir depends on how its open d shell is filled, which spin–orbit coupling, left out here, can change. In our tests on four salts of Fe with nearly degenerate d orbitals, the splittings were mostly 1.6 to 3 times too large.", "The remaining notes are on the crystal's structure and ground state.", "The magnetic orders were compared without spin–orbit coupling, which is strong on Ir, and can change which is lowest.", "r²SCAN can choose the wrong magnetic order, or give one to a crystal that really has none."], "caution": "The crystal's structure or ground state is in some doubt; see the notes after the results.", "structure": {"cell": {"a": 9.629, "c": 11.688}, "sites": [["Sr", "18e", 0.3625, 0, 0.25], ["Cd", "6a", 0, 0, 0.25], ["Ir", "6b", 0, 0, 0], ["O", "36f", 0.0215, 0.1776, 0.3946]], "relaxed_in": "r²SCAN", "starting_structure": "a calculated one from the Materials Project"}, "values": {"sites": {"Ir": {"isomer_shift_mm_per_s": -0.86, "quadrupole_splitting_mm_per_s": -4.23, "Vzz_1e21_V_per_m2": -27.3, "asymmetry": 0.16, "Vzz_axis": "at 69° to its shortest bond (to O)", "contact_hyperfine_field_T": null}}}, "ground_state": {"method": "r²SCAN", "program": "dft", "energy_above_hull_meV_per_atom": 0, "magnetic_order": "ferromagnetic", "kind_of_order_is_decided_in_this_method": false}, "notes_on_the_results": {"notes": ["The parameters are for atoms at rest. Velocities are for the γ ray of 73 keV. The splitting has the sign of eQVzz, for the ground level's tabulated quadrupole moment Q of +751 mb (Stone, IAEA, INDC(NDS)-0833, 2021).", "At Ir the calculation gives a contact hyperfine field of −28.2 T, counted as positive along the crystal's net spin moment.", "By Löwdin's projections in the DFT code, Ir's d orbitals hold 7.07 electrons, and dxy + dx²−y² − (dxz + dyz)/2 − dz² is −0.41, with z along the axis of Vzz. These counts move charge from anions to cations, so they compare only between sites with like neighbours, and to about 0.03 electron. A positive imbalance makes Vzz more positive, but uneven p orbitals, which aren't counted, often outweigh it.", "The isomer shift is against Ir metal, from the density at the nucleus by a straight line that is fitted to the measured shifts of 7 sites. So few sites make the known error itself unsure, and five of them are complex ions, which we calculated in salts of our own choice.", "The remaining notes are on the crystal's structure and ground state.", "The magnetic order is undecided, since the lowest states are too close to rank with confidence.", "A distortion to a lower symmetry strains the crystal by up to 0.9% and shifts atoms by up to 0.04 Å, which is averaged out in the structure that is given.", "Without a U, the gap in r²SCAN of a compound with moments on an open d shell can be several times too narrow.", "We don't give the band gap with spin–orbit coupling, which is in doubt."]}, "run_times": {"this_property": ["r²SCAN single point with electric field gradients (22 atoms, 600 k-points, spin-polarised): 3.5 min on 16 vCPUs (Intel Xeon).", "r²SCAN single point with electric field gradients on a coarser k-mesh as a check (22 atoms, 288 k-points, spin-polarised): 1.9 min on 16 vCPUs (Intel Xeon).", "r²SCAN single point (22 atoms, 288 k-points, spin-polarised): 1.7 min on 16 vCPUs (AMD EPYC).", "Together these used 1.9 vCPU-hours."]}}